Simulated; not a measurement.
{"formula": "Ba3GeO5", "space_group": "I4/mcm", "property": "pair of antisites", "of": {"defect": "Ba and Ge on each other's sites", "charge": 0}, "method": {"name": "r²SCAN supercell, relaxed in a fixed cell", "program": "dft", "known_error": "It wasn't checked against measurement; in our tests larger cells changed it by up to 0.52 eV, and may change it by more where the two atoms aren't neighbours or leave their sites."}, "notes": ["Only the neutral defect was calculated, though in a crystal with a gap a charged one may cost less.", "An element's sites are numbered in the order in which the structure lists them.", "The remaining notes are on the crystal's structure and ground state.", "The gap in r²SCAN is typically 20 to 30% too narrow, by our tests."], "structure": {"cell": {"a": 7.319, "c": 11.636}, "sites": [["Ba", "4a", 0, 0, 0.25], ["Ba", "8h", 0.1818, 0.6818, 0], ["Ge", "4b", 0, 0.5, 0.25], ["O", "4c", 0, 0, 0], ["O", "16l", 0.1348, 0.6348, 0.3424]], "relaxed_in": "r²SCAN", "starting_structure": "a calculated one from the Materials Project"}, "values": {"energy_to_exchange_two_nearby_atoms_eV": null}, "ground_state": {"method": "r²SCAN", "program": "dft", "energy_above_hull_meV_per_atom": 0, "magnetic_order": "none"}, "notes_on_the_results": {"notes": ["Its energy isn't settled. Of the 24 atoms over 5.5 Å away, it moves 2 by more than the 0.5 Å that is allowed. The largest such move is O's 0.51 Å, so the supercell may be too small for it, or the crystal unstable. In a supercell of 72 atoms that repeats every 10.4 Å, the calculation gave 5.56 eV for the exchange of Ba1–Ge (3.66 Å). A lone swap's energy in this crystal may be very different, so nothing here counts as a value. A learned potential (PET-OMat) gave DFT its first guess."]}, "run_times": {"this_property": ["The learned potential PET-OMat, relaxations of a supercell with an antisite pair (72 atoms, 2 defect positions): 58 s on 16 vCPUs (AMD EPYC).", "r²SCAN relaxation in a fixed cell, 3 runs (72 atoms, 4 k-points): from 28 s (8 steps) to 66 s (14 steps) on 16 vCPUs, summing to 2.6 min.", "r²SCAN single point, 6 runs (72 atoms): from 20 s (4 k-points, spin-polarised) to 48 s (3×3×3 k-mesh) on 16 vCPUs (AMD EPYC), summing to 3.3 min.", "r²SCAN single point, 2 runs (18 atoms): 7 s (16 k-points) and 13 s (108 k-points) on 4 vCPUs (AMD EPYC).", "Together these used 1.9 vCPU-hours.", "Its runs, timed or not, include those on the perfect crystal."]}}